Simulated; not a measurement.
{"material": "amorphous W₆₂Zn₃₈", "nominal_atomic_percent": {"W": 62.0, "Zn": 38.0}, "how_its_cells_were_made": "The learned potential PET-MAD-S 1.6 cooled 6 melts of about 100 atoms (starting temperature 2500 to 3000 K) at 20 to 180 K/ps, with its pressure corrected to DFT's, to 45% of their starting temperature, and then to 300 K in a few ps. VASP, in r²SCAN at one k-point, without spin, then relaxed each glass's atoms and volume at 0 K. So fast a quench leaves more disorder than a real glass has, and the composition may really crystallise or unmix.", "cell": "Number 3 of 6. One cell's values scatter about the glass's.", "atoms_in_the_cell": {"W": 62, "Zn": 38}, "structure": {"method": "A learned potential's quench, relaxed in r²SCAN by VASP.", "cubic_cell_side_angstrom": 11.568, "positions_angstrom": {"W": [[11.3, 10.59, 1.81], [1.85, 6.41, 10.73], [6.95, 10.22, 2.0], [4.44, 1.68, 9.27], [3.77, 7.83, 0.88], [6.33, 6.84, 7.94], [6.32, 2.7, 4.81], [6.36, 7.81, 0.77], [3.91, 1.62, 4.65], [7.41, 1.15, 2.66], [10.45, 2.08, 10.57], [8.32, 4.45, 8.44], [5.67, 4.09, 8.96], [3.77, 4.98, 1.3], [8.9, 3.37, 3.37], [4.43, 4.48, 4.32], [4.94, 6.98, 5.46], [4.79, 10.27, 0.08], [5.48, 8.59, 9.7], [10.77, 6.52, 0.18], [1.56, 1.69, 9.95], [9.97, 9.17, 10.29], [8.99, 6.45, 6.92], [10.62, 5.71, 2.78], [6.39, 4.81, 6.4], [7.95, 8.97, 8.44], [6.33, 10.92, 4.49], [2.25, 10.89, 0.18], [11.49, 3.16, 3.51], [0.39, 1.56, 1.12], [10.98, 5.16, 5.19], [2.38, 1.01, 7.24], [3.36, 1.69, 0.29], [2.48, 8.42, 5.13], [7.5, 9.93, 11.01], [9.25, 8.57, 1.27], [10.56, 6.89, 9.1], [3.5, 10.73, 8.72], [10.13, 9.41, 7.19], [5.43, 9.33, 6.86], [1.27, 10.24, 6.73], [0.73, 8.73, 0.19], [3.22, 8.23, 7.71], [4.54, 6.23, 10.44], [0.75, 8.87, 9.0], [8.37, 5.95, 1.56], [5.38, 3.38, 11.48], [9.08, 10.37, 3.76], [5.12, 0.48, 6.68], [9.08, 0.17, 0.69], [3.39, 10.72, 4.94], [4.94, 8.92, 3.55], [6.96, 2.15, 7.45], [7.98, 5.56, 4.45], [0.26, 4.31, 10.11], [8.99, 3.62, 5.99], [7.59, 2.32, 9.95], [6.22, 11.23, 8.97], [10.55, 0.04, 5.94], [1.29, 4.16, 0.82], [6.33, 0.85, 0.16], [2.38, 9.33, 2.59]], "Zn": [[0.32, 10.0, 4.35], [11.47, 8.17, 2.85], [9.66, 1.98, 7.95], [7.61, 8.47, 5.69], [11.46, 0.26, 8.41], [2.53, 2.82, 2.71], [10.88, 4.58, 7.72], [4.28, 3.09, 6.87], [1.47, 6.69, 1.74], [6.93, 5.33, 10.95], [1.83, 3.53, 8.01], [3.05, 3.98, 10.24], [11.46, 11.22, 10.76], [1.42, 6.06, 8.18], [0.25, 7.5, 6.52], [8.25, 7.2, 10.48], [2.96, 8.75, 10.27], [1.2, 0.95, 4.8], [4.95, 2.4, 2.33], [8.01, 3.0, 0.84], [7.86, 10.96, 6.74], [10.33, 3.72, 1.12], [9.86, 7.75, 4.69], [4.57, 11.48, 2.45], [11.52, 2.53, 6.34], [7.63, 7.99, 3.28], [3.89, 5.57, 7.75], [2.07, 3.42, 5.42], [8.95, 11.52, 9.24], [8.37, 1.15, 5.1], [5.73, 6.42, 2.89], [6.47, 4.19, 2.45], [3.37, 6.78, 3.29], [10.17, 1.02, 3.12], [9.25, 4.63, 10.77], [1.7, 5.06, 3.51], [2.33, 5.9, 5.81], [2.17, 0.36, 2.67]]}}, "density": {"method": "The volume that VASP's r²SCAN gave after the learned potential's quench.", "known_error": "Against 31 measured amorphous metals it was 3% high on average, and its root-mean-square error in a change was 9%.", "g_per_cm3": 14.9}, "resistivity": {"method": "Calculated by the Kubo–Greenwood formula, in r²SCAN without spin, by our plane-wave PAW DFT code, at 500 eV on a shifted 3×3×3 mesh. The formula's delta function is broadened to a half-width of 0.1 eV at 1/e of its height. The conductivity is averaged over the axes. The structure is VASP's relaxed one, with no thermal motion, so the temperature enters only by the Fermi function. Spin–orbit coupling, localisation beyond the cell, and a real sample's impurities, voids and surfaces are left out.", "known_error": "It narrowly missed our bar on 93 measured amorphous metals with under 40% of Mn, Fe and Co. It was about 10% low on average, and the root-mean-square error of the logarithm was 26% (32% among films), against 53% for one constant. By a split made afterwards, the 71 that are based on transition metals give 21% against 28%, with 83% of clearly different pairs in the right order, where our bar is 85%. All ten that measure over 300 µΩ cm came out at 0.4 to 0.7 of that. Only one of the 93 held nitrogen, and none was a boride or phosphide of an early transition metal.", "at_300_k_microohm_cm": 186.0, "at_other_broadenings_microohm_cm": {"0.05 eV": 182.0, "0.2 eV": 188.0, "0.4 eV": 173.0}, "notes_on_the_results": {"cautions": ["Among the checked alloys that were calculated at 100 to 200 µΩ cm, one constant did as well as this method (22%), so a small difference from another such alloy may not be real."]}}, "density_of_states": {"method": "Our sums over the same levels, in r²SCAN without spin, by our plane-wave PAW DFT code, each broadened by exp(−x²/s²) with s = 0.15 eV, and counting both spins.", "known_error": "It wasn't checked against measurements. A measured Sommerfeld coefficient is larger than the bare one, by the electrons' coupling to vibrations and spins.", "at_the_fermi_level_per_ev_and_atom": 0.49}, "run_times": ["r²SCAN ground state and Kubo–Greenwood sums in our DFT code (100 atoms): 224 s on 16 vCPUs (AMD EPYC)."]}